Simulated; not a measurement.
{"formula": "BaSnO3", "space_group": "R-3", "property": "relaxed structure and formation energy", "method": {"name": "r²SCAN", "program": "dft", "known_error": "On oxides and halides in our tests, it missed measured formation enthalpies by 0.07 eV per atom and volumes by 1% on average. Its competing phases and elements may have used one too. Put on one zero, their energies agreed within 0.13 meV per atom in nine of ten, but about one magnetic run in fifty ended in another state."}, "notes": ["A learned potential took the relaxation's first steps, and DFT finished it. No distortion of lower symmetry was looked for, except any that an order of spins or orbitals brings, so the crystal may be unstable against one.", "The values with spin–orbit coupling rest on a further run, with no atom moved. All the others leave it out.", "The hull is built from a list of measured and predicted phases of these elements, in the same method. Most of those were relaxed by a learned potential and then loosely by DFT, which in a few left the potential's cell as it was.", "The formation energy is relative to bcc Ba, grey Sn and O₂ molecules.", "The gap in r²SCAN is typically 20 to 30% too narrow, by our tests."], "values": {"formation_energy_eV_per_atom": -2.35, "energy_above_hull_meV_per_atom": 113, "cohesive_energy_eV_per_atom": 5.11, "band_gap_eV": 3.48, "gap_is_direct": false, "least_direct_gap_eV": 3.84, "density_g_per_cm3": 6.24, "volume_Å3_per_atom": 16.18, "magnetic_order": "none", "formation_energy_with_spin_orbit_eV_per_atom": -2.346, "band_gap_with_spin_orbit_eV": 3.48, "least_direct_gap_with_spin_orbit_eV": 3.83, "dimensions_of_bonding": 3, "is_polar": false, "nearest_neighbours_Å": {"Sn–O": 2.08, "Ba–O": 2.56}, "neighbours": {"Ba": "6 O (3 at 2.56 and 3 at 2.88 Å) [3 more O at 3.50 Å]", "Sn": "6 O (3 at 2.08 and 3 at 2.12 Å)", "O": "2 Sn at 2.08 and 2.12 Å (103° apart) and 2 Ba at 2.56 and 2.88 Å"}, "shortest_distances_of_other_pairs_Å": {"Sn–Sn": 3.29, "Ba–Ba": 3.54, "Ba–Sn": 3.64}, "lowest_mixture_of_other_formulas": [{"formula": "Ba4Sn3O10", "space_group": "I4/mmm", "share_of_atoms": 0.85, "formation_energy_eV_per_atom": -2.526, "structure_is_by_analogy": true}, {"formula": "SnO2", "space_group": "P4_2/mnm", "share_of_atoms": 0.15, "formation_energy_eV_per_atom": -1.869, "structure_is_from": "the Materials Project"}], "energy_above_that_mixture_meV_per_atom": 77}, "measured": ["Measured on BaSnO3 (cubic perovskite, Pm-3m): band gap 2.99 eV (single crystal, 300 K, optical absorption).", "Measured on BaSnO3 (perovskite, Pm-3m): band gap 3.1 eV.", "Measured on BaSnO3 (cubic perovskite, Pm-3m): band gap 2.99 eV (single crystal, 297 K, indirect, optical transmission).", "Measured on BaSnO3 (Pm-3m): density 7.238 g/cm³.", "Measured on BaSnO3 (perovskite type, Pm-3m): density 7.232 g/cm³ (X-ray cell volume).", "Measured on BaSnO3 (cubic perovskite, Pm-3m): smallest direct gap 3.57 eV (single crystal, 300 K, STEM-EELS).", "Measured on BaSnO3 (Pm-3m): smallest direct gap 3.5 eV (single crystal, onset of direct absorption, approximate, ellipsometry).", "Measured on BaSnO3 (Pm-3m): volume 13.87 Å³/atom (diffraction)."], "structure": {"cell": {"a": 5.69, "c": 17.312}, "sites": [["Ba", "6c", 0, 0, 0.1284], ["Sn", "6c", 0, 0, 0.3389], ["O", "18f", 0.0095, 0.4166, 0.9306]], "relaxed_in": "r²SCAN", "before_relaxation": {"source": "a calculated one from the Open Quantum Materials Database", "space_group": "R-3", "cell": {"a": 5.732, "c": 17.264}, "sites": [["Ba", "6c", 0, 0, 0.1283], ["Sn", "6c", 0, 0, 0.3394], ["O", "18f", 0.0104, 0.4191, 0.9293]]}}, "notes_on_the_results": {"notes": ["Through its 6 O, Ba shares a face with 1 Sn, edges with 3 Ba, and corners with 9 Sn. Through its 6 O, Sn shares a face with 1 Ba, edges with 3 Sn, and corners with 9 Ba.", "The crystal lies 113 meV per atom above another structure of this formula, a measured one (COD 1538370) in space group Pm-3m. That structure has a formation energy of −2.463 eV per atom and 14.1 Å³ per atom, and is listed with 5 atoms in its primitive cell. On its own mesh of k-points, that structure's gap is 1.6 eV in r²SCAN.", "No moments survive from a start with parallel spins.", "The band gap is indirect, from a point near k = (0.27, −0.22, 0.88) to Γ. The least direct gap lies at Γ. Here k is in the reciprocal axes of the conventional cell."]}, "run_times": {"relaxation_and_ground_state": ["The learned potential PET-MAD, first guess at the structure, which DFT may not use (10 atoms): 12 s on 4 vCPUs (AMD EPYC).", "r²SCAN single point, 3 runs (10 atoms): from 6 s (50 k-points) to 10 s (4×4×4 k-mesh, spin-polarised) on 4 vCPUs (AMD EPYC), summing to 25 s.", "r²SCAN relaxation (10 atoms, 4×4×4 k-mesh, 6 steps): 13 s on 4 vCPUs (AMD EPYC).", "r²SCAN single point with band energies, 3 runs (10 atoms, 4×4×4 k-mesh): from 8 s (bands at 22 k-points) to 15 s (bands at 71 k-points) on 4 vCPUs (AMD EPYC), summing to 31 s.", "r²SCAN+SOC single point with band energies (10 atoms, 50 k-points, bands at 11 k-points): 8 s on 16 vCPUs (AMD EPYC).", "Together these used 7.5 vCPU-minutes."]}}